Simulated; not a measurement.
{"formula": "Hf2CuAu", "space_group": "P4mm", "property": "plasma frequency and Fermi velocity", "method": {"name": "r²SCAN", "program": "The DFT code and BoltzTraP2 26.3.1", "known_error": "In our tests on 28 metals, its plasma frequencies missed the measured ones by 13% in the median and were mostly too high, most of all in the magnets Fe and FeSn, at 1.7 and 2.6 times the measured."}, "notes": ["BoltzTraP2 interpolated the bands from 256 irreducible k-points. The sums over the Fermi surface are at 300 K, without spin–orbit coupling. The plasma frequency is Drude's, unscreened. All electrons are taken to have one mean free path λ, which isn't calculated. Correlations that make electrons heavier are left out."], "values": {"plasma_frequency_eV": 4.46, "rms_fermi_velocity_1e5_m_per_s": 5.04, "resistivity_times_mean_free_path_1e-16_ohm_m2": 13.2, "lowest_plasma_frequency_eV": 3.71, "highest_plasma_frequency_eV": 4.79, "resistivity_times_mean_free_path_along_best_axis_1e-16_ohm_m2": 11.4, "resistivity_times_mean_free_path_along_worst_axis_1e-16_ohm_m2": 19.3}, "structure": {"cell": {"a": 3.376, "c": 6.326}, "sites": [["Hf", "1a", 0, 0, 0], ["Hf", "1b", 0.5, 0.5, 0.303], ["Cu", "1a", 0, 0, 0.5294], ["Au", "1b", 0.5, 0.5, 0.7541]], "relaxed_in": "r²SCAN", "starting_structure": "a calculated one from the Open Quantum Materials Database"}, "ground_state": {"method": "r²SCAN", "program": "dft", "energy_above_hull_meV_per_atom": 17, "magnetic_order": "none"}, "notes_on_the_results": {"notes": ["The plasma frequency is 4.79 eV in the ab plane and 3.71 along c, with a root mean square of 4.46. On their own k-mesh, these sums have 0.54 states per eV and atom at the Fermi level.", "The resistivity times λ is 11.4 × 10⁻¹⁶ Ω m² in the ab plane and 19.3 along c, with a harmonic mean of 13.2."]}, "run_times": {"this_property": ["r²SCAN single point with band energies, 3 runs (4 atoms, 576 k-points): from 13 s (bands at 108 k-points) to 36 s (bands at 320 k-points) on 4 vCPUs (AMD EPYC), summing to 67 s.", "BoltzTraP2, band interpolation and Boltzmann transport, 2 runs (4 atoms, 2 bands): 5 s (108 irreducible k-points) and 7 s (256 irreducible k-points) on 4 vCPUs (AMD EPYC).", "Together these used 5.3 vCPU-minutes."]}}